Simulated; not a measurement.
{"formula": "LiRaH3", "space_group": "Pm-3m", "property": "effective masses", "method": {"name": "r²SCAN without spin–orbit coupling or phonons, as the bare bands' conductivity masses, averaged over each edge's carriers at 300 K", "program": "The DFT code and BoltzTraP2 26.3.1", "known_error": "In our tests against HSE06 with spin–orbit coupling, r²SCAN's mean masses were 8% off for the electrons of 12 semiconductors and 13% off for the holes of nine, which were mostly too light."}, "notes": ["The distance to the next band is the least at one k-point, among the states within 0.1 eV of the edge.", "The remaining notes are on the crystal's structure and ground state.", "Nearly all the compounds of Ra from which the hull is built are copies of like elements' compounds, so a missing competing phase is likelier than usual.", "The gap in r²SCAN is typically 20 to 30% too narrow, by our tests."], "structure": {"cell": {"a": 4.114}, "sites": [["Li", "1a", 0, 0, 0], ["Ra", "1b", 0.5, 0.5, 0.5], ["H", "3d", 0.5, 0, 0]], "relaxed_in": "r²SCAN", "starting_structure": "a calculated one, made by putting other elements into a structure from the Materials Project or the Crystallography Open Database, with its cell estimated from like compounds, by learned potentials and a fit to DFT's volumes"}, "values": {"electron_mass_mₑ": 0.34, "electron_density_of_states_mass_mₑ": 0.7, "effective_density_of_conduction_states_at_300_K_per_cm3": 1.5e+19, "conduction_bottom_at": "M", "distance_to_the_next_conduction_band_eV": 2.65, "hole_mass_mₑ": 0.52, "hole_density_of_states_mass_mₑ": 1.1, "effective_density_of_valence_states_at_300_K_per_cm3": 2.9e+19, "valence_top_at": "X", "distance_to_the_next_valence_band_eV": 1.3}, "ground_state": {"method": "r²SCAN", "program": "dft", "energy_above_hull_meV_per_atom": 0, "magnetic_order": "none"}, "run_times": {"this_property": ["r²SCAN single point with band energies, 6 runs (5 atoms, 128 k-points): from 3 s (bands at 83 k-points) to 10 s (bands at 320 k-points) on 4 vCPUs, summing to 30 s.", "BoltzTraP2, band interpolation and Boltzmann transport (5 atoms, 2 bands, 285 irreducible k-points): 15 s on 4 vCPUs (AMD EPYC).", "Together these used 3.0 vCPU-minutes."]}}